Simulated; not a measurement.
{"formula": "PtF5", "space_group": "C2/c", "property": "electric field gradients and quadrupole couplings", "method": {"name": "r²SCAN+rVV10", "program": "dft", "known_error": "In our tests on 74 crystals, none a known magnet or with a U, 83 quadrupole couplings lay typically 10% from the measured ones, but small ones can be far off, and in four salts with nearly degenerate d orbitals Fe's Mössbauer splittings were mostly 1.6 to 3 times too large."}, "notes": ["The gradients are for atoms at rest. Vzz is the tensor's principal value of largest size. A site's number counts its element's sites in the structure's order.", "Spin–orbit coupling is left out, which can move the gradients at and beside Pt. In our tests it moved some heavy elements' by next to nothing, and Bi's in Bi₂Se₃ by over half.", "The gradients are those of the magnetic state, whose order, uneven filling of the orbitals or slight distortion can give a site a gradient or an asymmetry that the structure's symmetry forbids. Where it makes a site's atoms differ, the largest is given.", "The remaining notes are on the crystal's structure and ground state.", "Without a U, the gap in r²SCAN+rVV10 of a compound with moments on an open d shell can be several times too narrow.", "The magnetic orders were compared without spin–orbit coupling, which is strong on Pt, and can change which is lowest.", "r²SCAN+rVV10 can choose the wrong magnetic order, or give one to a crystal that really has none."], "caution": "Some of these results are doubtful; see the notes after them.", "values": {"sites": {"Pt": {"Vzz_1e21_V_per_m2": null}, "F1": {"Vzz_1e21_V_per_m2": 23.4, "asymmetry": 0.81, "Vzz_axis": "along c"}, "F2": {"Vzz_1e21_V_per_m2": 22.2, "asymmetry": 0.46, "Vzz_axis": "towards a neighbouring Pt"}, "F3": {"Vzz_1e21_V_per_m2": 22.2, "asymmetry": 0.55, "Vzz_axis": "towards a neighbouring Pt"}}}, "structure": {"cell": {"a": 9.4, "b": 4.832, "c": 7.105, "beta": 112.1}, "sites": [["Pt", "4a", 0, 0, 0], ["F", "4e", 0, 0.178, 0.25], ["F", "8f", 0.0933, 0.319, 0.9492], ["F", "8f", 0.1943, 0.1494, 0.6447]], "relaxed_in": "r²SCAN+rVV10", "starting_structure": "a calculated one from the Alexandria database"}, "ground_state": {"method": "r²SCAN+rVV10", "program": "dft", "energy_above_hull_meV_per_atom": 15, "magnetic_order": "antiferromagnetic"}, "notes_on_the_results": {"notes": ["In 10²¹ V/m², Vzz comes out as +11.7 (asymmetry 0.60) at Pt. That isn't given as a value, since it's what is left of large parts that cancel, on which our codes have disagreed.", "By Löwdin's projections, F1's p orbital along the axis of Vzz holds 1.61 electrons, and the two across it 1.91 each on average; F2's p orbital along the axis of Vzz holds 1.62 electrons, and the two across it 1.92 each on average; F3's p orbital along the axis of Vzz holds 1.62 electrons, and the two across it 1.91 each on average. These counts move charge from anions to cations, so they compare only between sites with like neighbours, and to about 0.03 electron. In our tests such counts followed large changes of a gradient, but not always those of about 10%.", "Where the asymmetry is near 1, Vzz's sign and axis say little.", "The remaining notes are on the crystal's structure and ground state.", "Another structure of this formula, one from the Materials Project in space group P2_1/c, lies 11 meV per atom below the crystal."]}, "run_times": {"this_property": ["r²SCAN+rVV10 single point with electric field gradients (24 atoms, 144 k-points, spin-polarised): 28 s on 16 vCPUs (AMD EPYC).", "r²SCAN+rVV10 single point (24 atoms, 144 k-points, spin-polarised): 31 s on 16 vCPUs (AMD EPYC).", "Together these used 16 vCPU-minutes."]}}